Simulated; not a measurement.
{"formula": "LiCo(PO4)F", "space_group": "P-1", "property": "effective masses", "method": {"name": "r²SCAN+U without spin–orbit coupling or phonons, as the bare bands' conductivity masses, averaged over each edge's carriers at 300 K", "program": "The DFT code and BoltzTraP2 26.3.1"}, "notes": ["A carrier's mass is the harmonic mean over directions.", "The distance to the next band is the least at one k-point, among the states within 0.1 eV of the edge.", "The moments are held in their order, which a real crystal may have lost at 300 K. Another order, even of nearly the same energy, can halve or double a heavy mass.", "Values are capped at 50 mₑ. A heavier mass is only rough, and the interpolation's noise can make it far too light.", "These masses can depend strongly on the U, and with the same U two codes differed by a quarter in one of our tests. Real carriers in such a crystal may hop as small polarons, which are left out.", "The remaining notes are on the crystal's structure and ground state.", "In our tests on oxides, the gap in r²SCAN with a U missed measured ones by 0.5 eV on average, and was about as often too wide as too narrow.", "r²SCAN+U can choose the wrong magnetic order, or give one to a crystal that really has none."], "caution": "Some of these results are doubtful; see the notes after them.", "structure": {"cell": {"a": 5.099, "b": 5.276, "c": 7.27, "alpha": 110.36, "beta": 105.13, "gamma": 98.62}, "sites": [["Li", "2i", 0.0709, 0.4315, 0.8083], ["Co", "1a", 0, 0, 0], ["Co", "1h", 0.5, 0.5, 0.5], ["P", "2i", 0.4471, 0.1242, 0.7668], ["O", "2i", 0.2324, 0.767, 0.1131], ["O", "2i", 0.2921, 0.1522, 0.9271], ["O", "2i", 0.341, 0.3128, 0.6614], ["O", "2i", 0.3693, 0.8187, 0.6115], ["F", "2i", 0.132, 0.3312, 0.2688]], "relaxed_in": "r²SCAN+U (U = 2.3 eV on Co)", "starting_structure": "a calculated one from the Materials Project"}, "values": {"electron_mass_mₑ": 6.1, "electron_masses_by_direction_mₑ": {"along [1−1−1]": 2.1, "at 25° from [111]": "over 50", "at 16° from [1−11]": "over 50"}, "electron_density_of_states_mass_mₑ": 13, "effective_density_of_conduction_states_at_300_K_per_cm3": 1.2e+21, "distance_to_the_next_conduction_band_of_its_spin_eV": 0.01, "hole_mass_mₑ": 4.1, "hole_masses_by_direction_mₑ": {"at 11° from [11−1]": 1.8, "at 20° from [1−10]": 6.4, "at 17° from [111]": 34}, "hole_density_of_states_mass_mₑ": 6.0, "effective_density_of_valence_states_at_300_K_per_cm3": 3.7e+20, "distance_to_the_next_valence_band_of_its_spin_eV": 0.02}, "ground_state": {"method": "r²SCAN+U", "program": "dft", "energy_above_hull_meV_per_atom": 18, "magnetic_order": "antiferromagnetic", "kind_of_order_is_decided_in_this_method": false}, "notes_on_the_results": {"notes": ["Electrons: 2.10 mₑ along [1−1−1], 100 at 25° from [111] and 200 at 16° from [1−11], with a harmonic mean of 6.12. Their density-of-states mass, with all bands and valleys, is 13.1 mₑ. At the edge's own wavevector, the next band of its spin lies 0.08 eV higher. Among the states within 0.1 eV of the edge, that vertical distance falls to about 0.01 eV.", "The gap of these bands, 1.59 eV, is well under HSE06's, 2.88, but HSE06 can overstate the gaps of such compounds, so either may be the nearer.", "The magnetic cell is twice as large as the crystal's primitive cell. That folds the bands, so the next band can be the same one, brought from another wavevector."], "on_the_method": {"known_error": "We have no test on magnets or on bands as narrow as its electrons' and holes', whose masses depend strongly on the functional and the U, and whose real carriers often hop as small polarons."}}, "run_times": {"this_property": ["r²SCAN+U single point with band energies, 5 runs (32 atoms, 120 k-points, spin-polarised): from 34 s (bands at 264 k-points) to 2.0 min (bands at 320 k-points) on 16 vCPUs, summing to 6.2 min.", "BoltzTraP2, band interpolation and Boltzmann transport (32 atoms, 20 bands, 602 irreducible k-points): 17 s on 4 vCPUs (AMD EPYC).", "Together these used 1.7 vCPU-hours."]}}